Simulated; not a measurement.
{"formula": "La2Co2Br", "space_group": "P-6m2", "property": "optical response and colour of a metal", "method": {"name": "r²SCAN", "program": "dft", "known_error": "In our tests on 21 metals, its reflectance near 633 nm missed the measured one by 4 percentage points in the median, but by 19 to 28 in copper, TiN and AuAl₂, and in an earlier test by 38 in VN."}, "notes": ["The spectrum is that of independent particles, without local fields or spin–orbit coupling. The free electrons' damping isn't calculated, but taken as 0.1 eV. The transitions between bands are smeared by 0.1 eV, and their lifetimes, which would smooth peaks and dips, are left out.", "A reflectance is a flat surface's at normal incidence, and the colour is that of its mirror reflection in daylight. They and ε are means over polarisations. The film is free-standing and has that mean ε, and the sunlight is AM1.5G. The sphere is far smaller than the wavelength, and a value for a range is a mean over photon energy. The dip is the lowest clear local minimum from 390 to 750 nm, and its place is only rough.", "These are the figures of the magnetic order that is given, and can change much with that order. The plasma energy and colour can be far off if the moments are false. r²SCAN misplaces the f levels of La, so the transitions from or to them are unreliable.", "The lowest plasmon is taken as the first energy at which ε₁ rises through zero with an ε₂ under 2, or under 5 if that zero is sharp. The strongest peak of energy loss can lie far higher. Over 8 eV ε₁ often grazes zero, so the plasmon can be many eV wide, and another zero could have counted. Its energy hasn't been tested against measurement.", "The remaining notes are on the crystal's structure and ground state.", "r²SCAN can give a metal moments that are too large, or that the real one lacks, and can choose the wrong order."], "caution": "The crystal's structure or ground state is in some doubt; see the notes after the results.", "values": {"unscreened_plasma_energy_of_free_electrons_eV": 1.99, "least_unscreened_plasma_energy_over_polarisations_eV": 0.95, "polarisation_of_plasmon_and_onset": "across c", "lowest_plasmon_eV": 10.16, "interband_onset_eV": null, "reflectance_percent": {"450 nm": 42, "550 nm": 48, "633 nm": 43, "650 nm": 41}, "permittivity_at_633_nm": {"ε1": 10, "ε2": 16}, "dip_in_reflectance": {"wavelength_nm": 700, "reflectance_percent": 36}, "interband_ε2": {"0.5 eV": 28, "0.75 eV": 19, "1 eV": 17, "1.25 eV": 17, "1.5 eV": 16, "2 eV": 18, "3 eV": 13, "5 eV": 4.7}, "colour_CIELAB": {"L*": 74, "a*": -3, "b*": 5, "C*": 6}, "sunlight_absorbed_by_an_opaque_piece_percent": 54, "daylight_through_a_10_nm_film_percent": 30, "width_of_hyperbolic_range_eV": 0.0, "absorption_of_a_small_sphere_in_water_um2_per_um3": {"400 to 700 nm": 15, "700 to 1350 nm": 6.6}, "mean_interband_ε2_from_800_to_2500_nm": 19}, "structure": {"cell": {"a": 4.068, "c": 8.678}, "sites": [["La", "2g", 0, 0, 0.2219], ["Co", "1c", "1/3", "2/3", 0], ["Co", "1e", "2/3", "1/3", 0], ["Br", "1d", "1/3", "2/3", 0.5]], "relaxed_in": "r²SCAN", "starting_structure": "a calculated one, made by putting other elements into a structure from the Materials Project or the Crystallography Open Database and relaxing it with the learned potential PET-OMat"}, "ground_state": {"method": "r²SCAN", "program": "dft", "energy_above_hull_meV_per_atom": 0, "magnetic_order": "ferromagnetic", "kind_of_order_is_decided_in_this_method": false}, "notes_on_the_results": {"notes": ["The free electrons' plasma energy is 1.99 eV (2.3 across c and 0.9 along c). The plasmon is given for light polarised across c, where the crystal conducts best. That polarisation's ε₁ first rises through zero at 0.78 eV, but with an ε₂ of 25 that is too damped to count as a plasmon. The lowest zero that is sharp, or has little loss, is the plasmon at 10.16 eV.", "Up to 8 eV, the mean ε₂ of the transitions between bands has local peaks of 18 at 2.1 eV and 5.0 at 6.6 eV. For light polarised across c, the ε₂ of the transitions between bands is already over 1 at 0.3 eV, the lowest energy that is looked at, so no onset is given. A clear window, in which it stays under 1 just above the plasmon, is looked for only where the plasmon lies under 5 eV.", "At 633 nm, by axis, ε is 11 + 21i across c and 8.0 + 7.2i along c. Depending on the polarisation, it reflects 49% across c and 32% along c, a contrast of 18 points by the unrounded values.", "Between 0.5 and 5 eV, a small sphere of it in water absorbs with its most prominent peak at 4.84 eV, where its cross-section for each volume is 80 μm² per μm³ and ε is −1.1 + 3.7i for the polarisation that absorbs most. The sphere's plasmon needs ε₁ near −3.5 and a small ε₂.", "From 2.94 eV to 5.16 eV, ε₁ is negative for one polarisation and positive for another, and that is the widest of several such stretches. But to count as hyperbolic it has to be larger in size than ε₂ in both, and no such range is 0.05 eV wide. Within that stretch it comes nearest at 4.13 eV, where ε is −1.7 + 5.3i across c and 1.9 + 6.2i along c.", "The remaining notes are on the crystal's structure and ground state.", "The magnetic order is undecided, since the lowest states are too close to rank with confidence."]}, "run_times": {"this_property": ["r²SCAN single point with independent-particle optics (5 atoms, 864 k-points, 102 bands, k·p interpolation between the k-points, spin-polarised): 1.9 min on 4 vCPUs (AMD EPYC 9R45)."]}}